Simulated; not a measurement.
{"formula": "FeGe2", "space_group": "Fm-3m", "property": "Bader charges", "method": {"name": "r²SCAN, with Bader's analysis of the density", "program": "our DFT code", "known_error": "In our tests on over 100 crystals, our DFT code's and VASP's mean charges of an element differed by 0.01 e in the median, and by about 0.3 e at most, in perchlorates, where our DFT code's match a calculation with all the electrons."}, "notes": ["A Bader charge is not an oxidation state: in a salt it's usually smaller, and in an alloy it also counts how the atoms share the space.", "Our own script averages the atoms' charges, and gives any maximum of the density on a bond between two like atoms of a non-metal or metalloid to those atoms.", "Electrons between the atoms, as in an electride, count as an atom's unless the density has a maximum there.", "The remaining notes are on the crystal's structure and ground state.", "r²SCAN puts the magnetic metals Cr, Fe and Co too low in energy beside many of their compounds, so one that has been made can seem unstable, most of all where that element is among its competing phases.", "r²SCAN can give a metal moments that are too large, or that the real one lacks, and can choose the wrong order."], "caution": "The crystal's structure or ground state is in some doubt; see the notes after the results.", "structure": {"cell": {"a": 5.78}, "sites": [["Fe", "4a", 0, 0, 0], ["Ge", "8c", 0.25, 0.25, 0.25]], "relaxed_in": "r²SCAN", "starting_structure": "a guess, made by putting other elements into a known structure and scaling its cell"}, "values": {"mean_charges_e": {"Fe": 0.11, "Ge": -0.06}, "mean_basin_volumes_Å3": {"Fe": 12.4, "Ge": 18.0}}, "ground_state": {"method": "r²SCAN", "program": "our DFT code", "energy_above_hull_meV_per_atom": 244, "magnetic_order": "antiferromagnetic"}, "notes_on_the_results": {"notes": ["The remaining notes are on the crystal's structure and ground state.", "Another structure of this formula, one from the Materials Project in space group I4/mcm, lies 115 meV per atom below the crystal.", "In its magnetic order, a distortion strains the crystal by up to 0.8%, which is averaged out in the structure that is given."]}, "run_times": {"this_property": ["Our DFT code, r²SCAN single point with Bader charges (6 atoms, 864 k-points, spin-polarised): 68 s on 4 vCPUs (AMD EPYC)."]}}